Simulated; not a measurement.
{"property": "capture of carriers at a defect's level", "host": "Hf₀.₅Zr₀.₅O₂ in hafnia's polar orthorhombic form, with Hf and Zr in alternate (001) planes", "formula": "HfZrO4", "space_group": "Pc", "defect": "La on a site of Zr next to W on a site of Hf", "symbol": "La_Zr–W_Hf", "level": "(+1/0)", "series": ["Capture at the levels of La_Zr–W_Hf in Hf₀.₅Zr₀.₅O₂ in hafnia's polar orthorhombic form, with Hf and Zr in alternate (001) planes", "Capture at the (+1/0) level of La_Zr in Hf₀.₅Zr₀.₅O₂ in hafnia's polar orthorhombic form, with Hf and Zr in alternate (001) planes, alone and with a neighbouring defect", "Capture at the (+1/0) level of W_Hf in Hf₀.₅Zr₀.₅O₂ in hafnia's polar orthorhombic form, with Hf and Zr in alternate (001) planes, alone and with a neighbouring defect"], "method": "Every value is calculated by DFT, and not measured, in our plane-wave PAW DFT code. Each is under its method's name: the screened hybrid HSE06; DD-r²SCAN, which is r²SCAN with a share of 1/ε∞ = 0.205 of unscreened exact exchange; the middle-range hybrid HISS; or plain r²SCAN, whose gap is too narrow. The cell has 144 sites, on r²SCAN's lattice, with one mean-value k-point and smooth cutoffs centred on 510 eV (HSE06 and HISS) and 540 eV (DD-r²SCAN and r²SCAN). Each charge's start came from a search of many sites, shapes and spins in r²SCAN and HSE06, on an earlier build. HSE06 relaxed those starts. To find two states that a downhill path joins, one charge's structure is then given the other charge and relaxed. Each method relaxed both states at those spins, and followed each along the line through the minima, with closed shells kept unpolarised. Lower electronic states were searched for at both minima's structures, and not at the other points. The points take a looser SCF tolerance than the default, which moved a test's energy by under 0.2 meV. Where the carrier leaves its orbital on the defect, the difference of the two curves is extended as a straight line. Levels have Kumagai and Oba's correction (Phys. Rev. B 89, 195205), and count from that method's own band edges. The ions beyond the cell are added, as a second vibration that a point charge displaces, to the relaxation energies, Huang–Rhys factors, light, barriers and cross-sections. Cross-sections follow Alkauskas, Yan and Van de Walle (Phys. Rev. B 90, 075202), on each method's anharmonic curves. All take HSE06's electron–phonon coupling with the bands within 26 meV of the edge, uncorrected for the cell's charge, and a point charge's Sommerfeld factor at HSE06's harmonic mean mass. That analysis is by our own code. There is no spin–orbit coupling, dispersion term, vibrational entropy or narrowing of the gap by vibrations.", "lab_check": {"result": "This kind missed most of the marks that were set before it was compared with measurements. Only its levels passed. The figures are HSE06's, mostly for Si, Ge and GaN, and no gate oxide or silicon nitride was checked.", "levels": "Passed in HSE06 and DD-r²SCAN, and missed in the other two. 55 of 57 were found, and missed by 0.13 eV on average (10% of the gap), and by up to 0.67. DD-r²SCAN's missed by 0.13, HISS's by 0.18 and r²SCAN's by 0.28. Differences within a host missed by 0.14 eV, which is 90% of their mean size, though those over 0.2 eV had the right sign in 93% of pairs. The only three in oxides (Ga₂O₃ and ZnO) were all about 0.4 eV too shallow (34 to 71% of their depth). HSE06's gaps of GaN and AlN are 8% too narrow, and the other hybrids' 5 to 16% too wide. Oxides' gaps may be further off.", "relaxation_energies": "Missed. 20 were too large by 0.17 eV on average (53% of the measured mean), as an offset and not a factor, and the other hybrids' were larger still. In GaN about 0.07 eV of that comes from how the measured ones are defined. Changes within a host were good to 28%, and those over 0.1 eV had the right sign in 96% of pairs. Ten phonon energies were 37% too low, largely as they leave out the ions beyond the cell.", "light": "Missed. All 16 energies were too low, by 0.45 eV on average (17%; DD-r²SCAN's missed by 12% and HISS's by 11%) and by up to 1.3 in ZnO, though changes over 0.2 eV within a host all had the right sign. Ten widths in GaN were within 11% on average, but their order was unreliable.", "cross_sections": "Missed badly. 30 of 44 got a value. The 16 that release under three times their relaxation energy were off by a median factor of 10, and by up to 10⁵. The other 14 were off by a median factor of about 6,000, and by up to 10¹⁰ or more, nearly all too low, as were all 7 at attractive centres.", "barriers": "Missed. The cross-sections' own had a value for only 11, which missed by 0.02 eV on average, or as much as their size. Of the 16 classical barriers on the curves, 8 were under 0.1 eV, and the rest were 0.12 to 2.3 eV. So a high barrier or a small cross-section here doesn't show that the real capture is slow."}, "known_error": "A random sample, of 69 levels of 25 defects, was repeated in HSE06 in a cell about twice as large, at one k-point. In gaps over 2 eV the levels moved by 0.3% of the gap on average, the relaxation energies by 1.5% of their mean and the barriers by 5% of theirs. In narrower gaps those were 1.3%, 7% and 27%, the last mostly in a few cases. Cross-sections typically moved under twofold, but at worst by over 10⁵ (in Ge). By the later, fuller set of those repeats, about one in nine distances between the minima, and one in seven Huang–Rhys factors, moved by 10% or more. Searching 26 crossings in all coordinates changed their barriers by about 20% of their mean, and lowered 5 by over 0.1 eV. In a small cell, VASP's HSE06 repeated 172 sums of the two relaxation energies to 0.3% of their mean in the wider gaps, and to 0.5% in the narrower. In one more it ended in another electronic state, and was 55% higher. A barrier that rests on an extended curve is rough. Searching 61 defects again, with three times the random moves, found a lower state at 7 of their 183 stable charges (4%).", "definitions": "Q is the mass-weighted distance along the straight line from the higher charge's minimum (x = 0) to the lower's (x = 1). A charge's relaxation energy is its energy at the other's structure above its own minimum. Its phonon energy is from the cell's curvature along Q about that minimum, and its Huang–Rhys factor counts the phonons in its relaxation. A barrier on the curves is the least classical energy at which the two states meet, with the carrier at its band's edge. Tunnelling or a crossing off the line can make a real activation energy far lower, and a repulsive centre's field adds to it. Marcus's is (released − λ)²/4λ, for the mean relaxation energy λ, where the two are within twofold. A capture is inverted if it releases more than the final charge's relaxation energy. Light's energies are vertical ones, between the level and that band's edge. They're given where they lie in the gap and both charges keep the carrier on the defect, and don't show that it glows. A width is at half height, for a Gaussian. It takes one vibration along the line for all those in the cell, and so is narrower than they would give wherever soft and stiff ones both take part. A cross-section is for direct capture by many phonons alone, into one final structure, and is the coefficient over √(3kT/m), with the density-of-states mass. It leaves out capture through excited or hydrogen-like states, other vibrations, Auger capture and light, so a real one can be far larger. The carrier is taken to be in its band, though many oxides trap holes by themselves. A host's atom between the sites, with an empty site beside it, has sometimes just swung aside by about 1 Å, with its bonds whole. A small v is a vacancy.", "notes_with_values_in_HSE06_unless_they_name_another_method": ["In this host HSE06 traps a hole with no defect, about 0.35 eV from its band's edge. So a defect binds one only by as much as its level is deeper than that."], "band_gap_eV": {"HSE06": 5.62, "DD-r²SCAN": 6.33, "HISS": 6.49, "r²SCAN": 4.47}, "level_above_valence_band_eV": {"HSE06": 3.2, "DD-r²SCAN": 3.47, "HISS": 3.56, "r²SCAN": 2.57}, "distance_between_the_minima_u½Å": {"HSE06": 2.06, "DD-r²SCAN": 2.05, "HISS": 2.07, "r²SCAN": 1.85}, "longest_move_of_an_atom_Å": {"HSE06": 0.14, "DD-r²SCAN": 0.14, "HISS": 0.15, "r²SCAN": 0.12}, "part_of_each_relaxation_energy_from_ions_beyond_the_cell_eV": 0.29, "states": [{"charge": 1, "net_spin_μB": 0, "structure_in_HSE06": "One La lies on a 7-fold site of Zr, with 8 O at 2.29 to 2.86 Å. Those two atoms are 3.77 Å apart.", "relaxation_energy_eV": {"HSE06": 0.99, "DD-r²SCAN": 1.02, "HISS": 1.07, "r²SCAN": 0.89}, "phonon_energy_meV": {"HSE06": 39, "DD-r²SCAN": 40, "HISS": 41, "r²SCAN": 40}, "Huang_Rhys_factor": {"HSE06": 22.0, "DD-r²SCAN": 22.0, "HISS": 23.0, "r²SCAN": 19.0}}, {"charge": 0, "net_spin_μB": 1, "structure_in_HSE06": "One La lies on a 7-fold site of Zr, with 8 O at 2.28 to 2.88 Å. One W lies on a 7-fold site of Hf, with 7 O at 1.85 to 2.27 Å. Those two atoms are 3.74 Å apart.", "relaxation_energy_eV": {"HSE06": 1.02, "DD-r²SCAN": 1.05, "HISS": 1.12, "r²SCAN": 0.9}, "phonon_energy_meV": {"HSE06": 38, "DD-r²SCAN": 39, "HISS": 40, "r²SCAN": 39}, "Huang_Rhys_factor": {"HSE06": 23.0, "DD-r²SCAN": 23.0, "HISS": 24.0, "r²SCAN": 19.0}}], "electron_capture": {"reaction": "La_Zr–W_Hf(+1) + e⁻ → La_Zr–W_Hf(0)", "centre": "attractive", "energy_released_eV": {"HSE06": 2.42, "DD-r²SCAN": 2.86, "HISS": 2.94, "r²SCAN": 1.89}, "barrier_rests_on_an_extended_curve_in": "HSE06, DD-r²SCAN, HISS and r²SCAN", "Marcus's_barrier_eV": {"HSE06": 0.5, "DD-r²SCAN": 0.81, "HISS": 0.77, "r²SCAN": 0.28}, "emitted_light_eV": {"HSE06": 1.4, "DD-r²SCAN": 1.81, "HISS": 1.82, "r²SCAN": 0.99}, "its_width_at_0_K_eV": {"HSE06": 0.53, "DD-r²SCAN": 0.55, "HISS": 0.56, "r²SCAN": 0.51}, "absorbed_light_that_frees_the_carrier_eV": {"HSE06": 3.4, "DD-r²SCAN": 3.88, "HISS": 4.01, "r²SCAN": 2.78}, "doubts_on_the_cross_section": "An attractive centre often captures much faster through its hydrogen-like states.", "direct_multiphonon_cross_section_at_300_K_cm²": {"HSE06": 7.2e-20, "DD-r²SCAN": 2e-22, "HISS": 4.6e-22, "r²SCAN": 6.6e-18}, "its_range_among_the_hybrids_in_decades": 2.6, "in_HSE06": {"coupling_eV_per_u½Å": 0.0061, "coupling_taken_at": "La_Zr–W_Hf(0)", "Sommerfeld_factor_at_300_K": 9.2, "coefficient_at_300_K_cm³_per_s": 6.2e-13, "cross_section_cm²": {"150 K": 2.9e-20, "450 K": 2.7e-19}, "its_activation_energy_near_300_K_eV": 0.07}}, "hole_capture": {"reaction": "La_Zr–W_Hf(0) + h⁺ → La_Zr–W_Hf(+1)", "centre": "neutral", "energy_released_eV": {"HSE06": 3.2, "DD-r²SCAN": 3.47, "HISS": 3.56, "r²SCAN": 2.57}, "Marcus's_barrier_eV": {"HSE06": 1.21, "DD-r²SCAN": 1.44, "HISS": 1.39, "r²SCAN": 0.78}, "emitted_light_eV": {"HSE06": 2.21, "DD-r²SCAN": 2.45, "HISS": 2.48, "r²SCAN": 1.68}, "its_width_at_0_K_eV": {"HSE06": 0.51, "DD-r²SCAN": 0.52, "HISS": 0.54, "r²SCAN": 0.5}, "absorbed_light_that_frees_the_carrier_eV": {"HSE06": 4.22, "DD-r²SCAN": 4.52, "HISS": 4.67, "r²SCAN": 3.47}, "doubts_on_the_cross_section": "In HSE06 the capture releases over three times its relaxation energy, where one vibration gives far too little, and other routes usually take over.", "direct_multiphonon_cross_section_at_300_K_cm²": {"HSE06": "under 1e-24", "DD-r²SCAN": "under 1e-24", "HISS": "under 1e-24", "r²SCAN": 8.5e-23}, "in_HSE06": {"coupling_eV_per_u½Å": 0.011, "coupling_taken_at": "La_Zr–W_Hf(+1)", "Sommerfeld_factor_at_300_K": 1.0}}, "agreement_between_methods": {"the_level_lies": {"in the gap's upper half": "HSE06, DD-r²SCAN, HISS and r²SCAN"}, "the_lower_barrier_on_the_curves_is": {"the electron's": "HSE06, DD-r²SCAN, HISS and r²SCAN"}, "the_electron's_capture_is": {"inverted": "HSE06, DD-r²SCAN, HISS and r²SCAN"}, "the_hole's_capture_is": {"inverted": "HSE06, DD-r²SCAN, HISS and r²SCAN"}, "range_of_λ_among_the_hybrids_as_percent_of_its_mean": 9}, "atoms_in_HSE06": {"orbital_that_takes_the_carrier": "By Löwdin's projections at x = 0.5 and one k-point, which can make like atoms differ, it has 67% on W1 (mostly d) and 9% on O1 (mostly p), and 1% on the half of the atoms that is furthest from the defect.", "bonds_and_near_distances_that_change_most_Å_from_+1_to_0": ["Zr2–O4 2.561 → 2.370", "Zr1–O1 2.393 → 2.236", "O1–Hf1 2.411 → 2.257", "O1–W1 1.811 → 1.942", "O4–W1 1.960 → 2.083", "O3–W1 1.919 → 1.982"], "columns": "atom | place at x = 0, in Å from the defect's middle | move to x = 1, in Å | moments at x = 0 and 1, in μB | Bader charges likewise", "nearest_atoms": ["La1 | -0.13 1.33 1.33 | 0.00 0.00 -0.01 | 0.00 0.00 | 2.21 2.20", "W1 | 0.13 -1.33 -1.33 | 0.01 0.02 0.01 | 0.00 0.76 | 3.22 2.88", "O1 | -0.69 0.16 -1.94 | -0.06 0.11 -0.05 | 0.00 0.05 | -1.18 -1.30", "O2 | 0.65 -0.54 0.28 | -0.01 -0.02 0.03 | 0.00 0.00 | -1.23 -1.25", "O3 | 1.04 -2.56 -2.50 | 0.05 -0.01 -0.04 | 0.00 0.02 | -1.27 -1.31", "O4 | -1.11 -2.29 -0.15 | -0.12 0.02 0.08 | 0.00 0.03 | -1.29 -1.34", "O6 | -1.45 -2.24 -2.54 | 0.01 -0.01 0.00 | 0.00 0.01 | -1.34 -1.35", "O7 | 1.40 -2.74 -0.06 | -0.04 -0.03 0.00 | 0.00 0.01 | -1.35 -1.35", "O8 | 1.27 2.56 2.65 | 0.00 0.00 0.00 | 0.00 0.00 | -1.38 -1.38", "O9 | -0.90 0.35 3.35 | 0.02 0.01 0.01 | 0.00 0.00 | -1.36 -1.37", "O10 | -2.12 0.33 0.44 | -0.01 0.02 0.02 | 0.00 0.00 | -1.35 -1.35", "O11 | -1.39 2.87 -0.08 | 0.01 0.01 0.00 | 0.00 0.00 | -1.39 -1.39", "O12 | -1.54 2.83 2.64 | 0.00 0.00 -0.01 | 0.00 0.00 | -1.38 -1.38", "Hf1 | -2.61 1.44 -1.23 | 0.05 -0.03 -0.03 | 0.00 0.01 | 2.78 2.78", "Zr1 | -0.19 1.45 -3.89 | -0.01 -0.04 0.06 | 0.00 0.01 | 2.74 2.74", "Zr2 | -2.94 -1.24 1.30 | 0.03 -0.03 -0.04 | 0.00 0.01 | 2.72 2.72"]}, "curves_in_HSE06": {"columns": "x | Q in u½Å | the cell's energy in eV above its own minimum, of La_Zr–W_Hf(+1) | of La_Zr–W_Hf(0). Brackets mark a point that the curve leaves out, as one charge's electrons are changing their state there or before it, and a dash one that wasn't obtained.", "points": ["-1.65 | -3.41 | 2.631 | –", "-1.25 | -2.59 | 1.426 | –", "-0.85 | -1.76 | 0.622 | (2.494)", "-0.44 | -0.90 | 0.153 | 1.513", "0.00 | 0.00 | 0.000 | 0.730", "0.25 | 0.52 | 0.047 | 0.408", "0.50 | 1.03 | 0.183 | 0.180", "0.75 | 1.55 | 0.402 | 0.045", "1.00 | 2.06 | 0.703 | 0.000", "1.44 | 2.97 | 1.424 | 0.140", "1.91 | 3.94 | 2.466 | 0.606", "2.37 | 4.90 | 3.798 | 1.414", "2.84 | 5.86 | 5.486 | 2.623"]}, "host_crystal": {"primitive_cell_Å": ["0.0000 5.0511 0.0000", "-0.0077 0.0000 5.0781", "5.2654 0.0000 -0.0080"], "supercell_matrix": [[-2, 1, -1], [1, -2, -1], [-1, -2, 1]], "nearest_image_Å": 12.5, "means_over_directions_in_r²SCAN": {"optical_permittivity": 4.88, "static_permittivity": 23.6, "mean_longitudinal_optical_phonon_meV": 83}, "masses_of_one_band_and_valley_in_HSE06": {"electron": {"density_of_states": 1.8, "harmonic_mean": 1.8}, "hole": {"density_of_states": 2.5, "harmonic_mean": 1.7}}}, "run_times": ["HSE06 relaxation and search for lower electronic states in our DFT code, 3 runs (144 atoms): 29 to 42 s each on one H100.", "HSE06 in our DFT code: both charges' relaxations, the points of both curves, and the searches for lower electronic states (144 atoms): 228 s on one H100.", "HSE06 relaxation of the perfect supercell, and band edges in the primitive cell, in our DFT code (144 atoms): 24 s on one H200.", "HSE06 electron–phonon couplings with the band edges in our DFT code (144 atoms): 155 s on one H100.", "DD-r²SCAN in our DFT code: both charges' relaxations, the points of both curves, and the searches for lower electronic states (144 atoms): 321 s on one H100.", "DD-r²SCAN relaxation of the perfect supercell, and band edges in the primitive cell, in our DFT code (144 atoms): 24 s on one H200.", "HISS in our DFT code: both charges' relaxations, the points of both curves, and the searches for lower electronic states (144 atoms): 319 s on one H100.", "HISS relaxation of the perfect supercell, and band edges in the primitive cell, in our DFT code (144 atoms): 34 s on one H200.", "r²SCAN in our DFT code: both charges' relaxations, the points of both curves, and the searches for lower electronic states (144 atoms): 829 s on 32 vCPUs (Intel Xeon 6975P-C).", "r²SCAN relaxation of the perfect supercell, and band edges in the primitive cell, in our DFT code (144 atoms): 17 s on 32 vCPUs (AMD EPYC)."]}